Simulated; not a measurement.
{"property": "core-level binding energies and their shifts (XPS)", "surface": "bare W(110)", "species": "H2S (hydrogen sulfide), after a reaction on the surface. It is split into S (bonded to the surface's W) and 2 × H (bonded to the surface's W). Within the adsorbate 2 S–H bonds opened.", "structure_from": "r²SCAN+rVV10 in our DFT code relaxed it, after a search with a learned potential. That search was for the whole adsorbate and met this product on the way, so other products may lie lower, and the barrier to it wasn't calculated. In that functional it lies at -5.12 eV from the clean slab and the free adsorbate.", "series": ["Core levels of the products of the adsorption of the hydrides of Si, P, S and Cl on bare W(110), changing the element", "Core levels of the products of the adsorption of the hydrides of group 16 on bare W(110), changing the element", "Core levels of the products of the adsorption of H2S and the thiols, RSH, on bare W(110), changing the group R", "Core levels of the products of the adsorption of H2S on the close-packed faces of bare metals, changing the metal", "Core levels of the products of the adsorption of H2S on the metals, nitrides and oxides that meet in selective deposition, changing the surface"], "slab": "The slab was cut from the bulk crystal, with 4 atomic layers. The lowest 2 are held at the bulk's places. Here its cell has 64 W, S and 2 H in all, on 1.13 nm², which makes 0.88 of the added species per nm².", "definition": "A binding energy is the energy that takes one electron out of that atom's core shell, with the other electrons relaxed and the nuclei held, as in the main line of an X-ray photoelectron spectrum (XPS). It counts from the Fermi level. For a shift from a gas, the clean face's work function is added. A shift is this line less the other, so that a positive one is a higher binding energy. Its initial-state part is the change in the depth of the shell's Kohn–Sham level without a hole, and its final-state part is the rest, which is negative where the hole is better screened. Satellites, multiplets and vibrations are left out.", "method": "Plane-wave PAW DFT in VASP 6.6.1, in r²SCAN, RPBE and PBEsol, all on that one structure, with a cutoff of 450 eV, real-space projectors, Gaussian smearing of 0.15 eV, a Γ-centred 3×3 mesh, and the Coulomb kernel cut off across the vacuum. The PAW files are W_sv_GW, S_GW and H. Each energy is the difference of two self-consistent total energies, with and without the hole (ΔSCF). The hole is spherical and has no spin, and the rest of the core is frozen. The runs have no spin. The electron goes to the Fermi level. Our own classical correction, for a charge and its mirror image with the calculated dipole, takes out the repulsion of the hole's periodic images. Charges are Bader's, from critic2, and count the hole's own. They're only a rough guide to a shift, since a hole makes its atom's basin swell, and the border between two atoms of one element moves easily. So a species' gain of Bader electrons overstates what the hole draws from the slab, most of all where its atom is bonded to the surface. A bond here is a distance within about 0.4 Å of the sum of two covalent radii.", "scale": "The calculation gives only differences, so each functional is made to match one measured line of each element, which no shift depends on: S 2p3/2 at 170.2 eV in H2S gas (as given by Jolly, 1980); W 4f7/2 at 31.4 eV from the Fermi level in tungsten (as given by the X-Ray Data Booklet).", "known_errors": "Our lab check was on faces of metals, clean and with atoms or small molecules. r²SCAN missed 19 measured shifts of the substrate's own top atoms by 0.07 eV on average, or 20% of their mean size (RPBE by 0.06 eV and PBEsol by 0.06 eV), and by 0.1 at most, and had the right sign in 15 of the 15 of 0.2 eV or more. It missed 34 binding energies by 0.20 eV on average, or 0.05% (RPBE by 0.26 eV and PBEsol by 0.27 eV), and by 0.7 at most. In a change of those from one species or surface to another it missed by 0.29 eV, or 23% of the changes' mean size. That met our own marks. It had no case like this one, with such a species on this sort of substrate, so these values' errors may be larger. On the molecules by which we chose the PAW files, r²SCAN's shifts differed on average from those of all-electron PySCF, whose whole core relaxes, by 0.29 eV for S (6%; 6 molecules; 0.05 eV in the final-state part alone) and 0.07 eV for W (1%; 4 molecules; 0.03 eV in the final-state part alone). In tests on Al, Cu or Ru, a line moved by 0.02 eV on average and 0.07 at most with the holes twice as far apart, at the same coverage (6 holes, in PBEsol); by 0.01 eV on average and 0.02 at most with a finer k-mesh (6 holes, in PBEsol); by 0.04 eV on average and 0.14 at most with a cutoff of 600 eV and exact projectors (6 holes, in r²SCAN). At the top of a tall species the holes' distance moved one by 0.11 eV. No thicker slab of a metal was tested. No shift of a surface species from a free molecule was checked against measurements, and such a one also has the error of the face's vacuum level. The lines are for this coverage, and include the field of the species in the other cells. In three PBEsol tests outside metals, a quarter of the coverage moved a line by 0.14 to 0.37 eV, or 14 to 27% of the species' change to the vacuum level. A line also depends on its structure: bonds 0.02 Å shorter moved one molecule's Hf 4f by 0.22 eV.", "substrate": {"about": "Its own lines are of a hole in a supercell of 64 atoms of the bulk crystal, at the slab's calculated lattice. The scales' crystals have lattices of their own, so even a pure metal's line can differ a little from the one that sets its scale.", "binding_energy_eV": {"W 4f7/2": {"r²SCAN": 31.39, "RPBE": 31.39, "PBEsol": 31.39}}, "clean_face's_work_function_eV": {"r²SCAN": 4.92, "RPBE": 4.68, "PBEsol": 4.92}, "work_function_with_the_species_in_r²SCAN_eV": 4.87}, "lines": [{"line": "S 2p3/2", "atom": "S1", "which_is": "S, bonded to 4 W of the surface", "atoms_like_it_with_itself": 1, "bond_lengths_ang": {"surface W": [2.4, 2.4, 2.61, 2.95]}, "height_over_the_clean_face's_outermost_heavy_atom_ang": 1.7, "binding_energy_eV": {"r²SCAN": 161.85, "RPBE": 161.94, "PBEsol": 162.02}, "shifts": [{"from": "free H2S's S bonded to 2 H", "eV": {"r²SCAN": -3.43, "RPBE": -3.58, "PBEsol": -3.26}, "initial-state_part_in_r²SCAN_eV": 0.98, "final-state_part_in_r²SCAN_eV": -4.41}], "in_r²SCAN": {"bader_charge_without_and_with_the_hole_e": [-0.88, -0.66], "species'_gain_of_bader_electrons_with_the_hole": 0.78, "correction_for_the_hole's_images_already_included_eV": 0.0}}, {"line": "W 4f7/2", "atom": "W2", "which_is": "surface W bonded to 2 H and 10 W, and to S of the species", "atoms_like_it_with_itself": 1, "bond_lengths_ang": {"H": [2.02, 2.02], "W": "2.75 to 3.19", "species S": [2.61]}, "height_over_the_clean_face's_outermost_heavy_atom_ang": 0.1, "binding_energy_eV": {"r²SCAN": 31.51, "RPBE": 31.49, "PBEsol": 31.47}, "shifts": [{"from": "the substrate's own line", "eV": {"r²SCAN": 0.12, "RPBE": 0.09, "PBEsol": 0.08}, "initial-state_part_in_r²SCAN_eV": 0.29, "final-state_part_in_r²SCAN_eV": -0.17}], "in_r²SCAN": {"bader_charge_without_and_with_the_hole_e": [0.45, -0.12], "correction_for_the_hole's_images_already_included_eV": 0.0}}, {"line": "W 4f7/2", "atom": "W3", "which_is": "surface W bonded to H and 10 W", "atoms_like_it_with_itself": 4, "bond_lengths_ang": {"H": [1.91], "W": "2.68 to 3.17"}, "height_over_the_clean_face's_outermost_heavy_atom_ang": 0.0, "binding_energy_eV": {"r²SCAN": 31.2, "RPBE": 31.2, "PBEsol": 31.2}, "shifts": [{"from": "the substrate's own line", "eV": {"r²SCAN": -0.19, "RPBE": -0.19, "PBEsol": -0.19}, "initial-state_part_in_r²SCAN_eV": -0.06, "final-state_part_in_r²SCAN_eV": -0.13}], "in_r²SCAN": {"bader_charge_without_and_with_the_hole_e": [0.13, -0.45], "range_of_the_like_atoms'_initial-state_shifts_from_this_one_eV": [0.0, 0.05], "correction_for_the_hole's_images_already_included_eV": 0.0}}, {"line": "W 4f7/2", "atom": "W4", "which_is": "surface W bonded to 10 W, and to S of the species", "atoms_like_it_with_itself": 3, "bond_lengths_ang": {"W": "2.69 to 3.30", "species S": [2.4]}, "height_over_the_clean_face's_outermost_heavy_atom_ang": 0.0, "binding_energy_eV": {"r²SCAN": 31.29, "RPBE": 31.27, "PBEsol": 31.27}, "shifts": [{"from": "the substrate's own line", "eV": {"r²SCAN": -0.1, "RPBE": -0.12, "PBEsol": -0.12}, "initial-state_part_in_r²SCAN_eV": 0.03, "final-state_part_in_r²SCAN_eV": -0.13}], "in_r²SCAN": {"bader_charge_without_and_with_the_hole_e": [0.18, -0.4], "range_of_the_like_atoms'_initial-state_shifts_from_this_one_eV": [0.0, 0.09], "correction_for_the_hole's_images_already_included_eV": 0.0}}], "agreement_of_the_functionals": {"shifts_whose_sign_they_agree_on": 3, "shifts_whose_sign_they_disagree_on": 0, "other_shifts_within_0.1_eV_of_zero_in_one_or_more": 1, "their_mean_span": "0.09 eV, or 10% of the shifts' mean size"}, "clean_face's_top_atoms'_binding_energies_in_r²SCAN_eV": ["W bonded to 10 W, 0.0 Å deep: 31.16", "W bonded to 14 W, 2.2 Å deep: 31.40"], "structure": {"about": "In Å, with z along the outward normal. The atoms with lines are numbered, and the rest of the species and the slab's nearest atoms follow.", "cell_ang": [[10.951, 0.0, 0.0], [-3.65, 10.325, 0.0], [0.0, 0.0, 19.0]], "atoms": ["S1 0.00 0.00 0.00", "W2 1.65 -1.17 -1.65", "W3 2.59 -3.77 -1.74", "W4 -1.13 -1.23 -1.73", "H 1.33 -2.88 -0.62", "H 3.16 -0.29 -0.62", "W 0.78 1.47 -1.73", "W 3.50 -2.47 -3.90", "W -1.99 -2.50 -3.94", "W 1.68 -5.06 -3.91", "W -3.82 -1.19 -1.75", "W -0.16 -3.77 -1.75", "W 3.50 -6.33 -1.75", "W -0.14 0.10 -3.90", "W 5.32 -3.76 -1.75", "W 0.75 -2.48 -3.90", "W 2.59 0.11 -3.90", "W -1.98 1.40 -1.69", "W 4.41 -1.19 -1.74", "W -2.87 0.10 -3.90", "W -2.88 -3.76 -1.76", "W 4.42 -5.05 -3.91", "W 0.79 -6.37 -1.75", "W 3.50 1.41 -1.75"]}, "run_times": ["the ground state of a slab in VASP, in PBEsol and then RPBE and then r²SCAN (67 atoms): 6,366 s on 16 vCPUs (AMD EPYC).", "a core hole of a slab in VASP, in PBEsol and then RPBE and then r²SCAN, 4 runs (67 atoms): 4,797 to 11,131 s each on 16 vCPUs (AMD EPYC)."]}